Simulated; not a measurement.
{"formula": "Ta3VMoSe10", "space_group": "R3m", "property": "relaxed structure and formation energy", "method": {"name": "r²SCAN+rVV10", "program": "dft", "known_error": "On layered crystals in our tests, it missed measured formation enthalpies by 0.08 eV per atom and volumes by 1.9% on average. Its competing phases and elements may have used any of our builds. Put on one zero, their energies agreed within 0.13 meV per atom in nine of ten, but about one magnetic run in fifty ended in another state."}, "notes": ["The values with spin–orbit coupling rest on a further run, with no atom moved and the spins started along c. All the others leave it out.", "The hull is built from a list of measured and predicted phases of these elements, in the same method. Most of those were relaxed by a learned potential and then loosely by DFT, which in a few left the potential's cell as it was.", "In our tests the cohesive energies of 22 transition metals missed by 0.4 eV per atom on average, and a compound carries its elements' errors in proportion.", "The states at the Fermi level are averaged over about 0.1 eV.", "A label such as Ta1 counts that element's sites, in the structure's order.", "The formation energy is relative to bcc Ta, bcc V, bcc Mo and trigonal Se.", "Our list of phases has no other structure of this formula, so none was compared.", "Without a U, r²SCAN+rVV10 can turn an insulating sulfide or selenide with moments into a metal, as r²SCAN did GaV₄S₈ in our tests, though most such metals had no gap in HSE06 either.", "r²SCAN+rVV10 can give a metal moments that are too large, or that the real one lacks, and can choose the wrong order."], "caution": "Some of these results are doubtful; see the notes after them.", "values": {"formation_energy_eV_per_atom": -0.874, "energy_above_hull_meV_per_atom": 26, "cohesive_energy_eV_per_atom": 5.07, "band_gap_eV": 0.0, "states_at_fermi_level_per_eV_per_atom": 0.32, "unenhanced_sommerfeld_coefficient_mJ_per_K2_per_mol_of_atoms": 0.75, "density_g_per_cm3": 7.58, "volume_Å3_per_atom": 21.6, "magnetic_order": "ferromagnetic", "kind_of_order_is_decided_in_this_method": false, "net_moment_μB_per_formula_unit": 3.09, "formation_energy_with_spin_orbit_eV_per_atom": -0.87, "band_gap_with_spin_orbit_eV": 0.0, "states_at_fermi_level_with_spin_orbit_per_eV_per_atom": 0.48, "dimensions_of_bonding": 2, "is_polar": true, "nearest_neighbours_Å": {"V–Se": 2.51, "Mo–Se": 2.55, "Ta–Se": 2.58}, "neighbours": {"Ta1, Ta2 and Ta3": "6 Se at 2.58 to 2.59 Å and 6 Ta at 3.41 Å [TaSe₆ trigonal prism]", "V": "6 Se at 2.51 Å [VSe₆ trigonal prism]", "Mo": "6 Se at 2.55 Å [MoSe₆ trigonal prism]", "Se1 and Se2": "3 V at 2.51 Å", "Se3, Se4, Se7, Se8, Se9 and Se10": "3 Ta at 2.58 to 2.59 Å", "Se5 and Se6": "3 Mo at 2.55 Å"}, "shortest_distances_of_other_pairs_Å": {"V–V": 3.41, "Mo–Mo": 3.41}, "lowest_mixture_of_other_formulas": [{"formula": "Ta2VSe6", "space_group": "C2/m", "share_of_atoms": 0.6, "formation_energy_eV_per_atom": -0.933, "structure_is_from": "Alexandria"}, {"formula": "TaMoSe4", "space_group": "Pm", "share_of_atoms": 0.4, "formation_energy_eV_per_atom": -0.851, "structure_is_from": "our own calculations"}], "energy_above_that_mixture_meV_per_atom": 26}, "structure": {"cell": {"a": 3.407, "c": 96.661}, "sites": [["Ta", "3a", 0, 0, 0], ["Ta", "3a", 0, 0, 0.1984], ["Ta", "3a", 0, 0, 0.5992], ["V", "3a", 0, 0, 0.3995], ["Mo", "3a", 0, 0, 0.7985], ["Se", "3a", 0, 0, 0.05], ["Se", "3a", 0, 0, 0.0823], ["Se", "3a", 0, 0, 0.2485], ["Se", "3a", 0, 0, 0.2832], ["Se", "3a", 0, 0, 0.4484], ["Se", "3a", 0, 0, 0.482], ["Se", "3a", 0, 0, 0.6493], ["Se", "3a", 0, 0, 0.684], ["Se", "3a", 0, 0, 0.8477], ["Se", "3a", 0, 0, 0.8824]], "relaxed_in": "r²SCAN+rVV10", "before_relaxation": {"source": "a calculated one, made by putting other elements into a structure from the Materials Project or the Crystallography Open Database and relaxing it with the learned potential PET-OMat", "space_group": "R3m", "cell": {"a": 3.425, "c": 106.893}, "sites": [["Ta", "3a", 0, 0, 0], ["Ta", "3a", 0, 0, 0.2029], ["Ta", "3a", 0, 0, 0.6002], ["V", "3a", 0, 0, 0.399], ["Mo", "3a", 0, 0, 0.8005], ["Se", "3a", 0, 0, 0.0509], ["Se", "3a", 0, 0, 0.0804], ["Se", "3a", 0, 0, 0.2511], ["Se", "3a", 0, 0, 0.2827], ["Se", "3a", 0, 0, 0.4519], ["Se", "3a", 0, 0, 0.4824], ["Se", "3a", 0, 0, 0.6508], ["Se", "3a", 0, 0, 0.6825], ["Se", "3a", 0, 0, 0.8537], ["Se", "3a", 0, 0, 0.8853]]}}, "notes_on_the_results": {"notes": ["DFT reaches this structure both by itself and after a learned potential has taken the relaxation's first steps. No distortion of lower symmetry was looked for, except any that an order of spins or orbitals brings, so the crystal may be unstable against one.", "The crystal's relaxation moved far from the starting structure.", "Through its 6 Se, each Ta shares edges with 6 Ta. Through its 6 Se, V shares edges with 6 V. Through its 6 Se, Mo shares edges with 6 Mo.", "The strongest bonds, judged by their lengths, form layers, and the shortest contact between those is Se–Se at 3.70 Å.", "The magnetic order is undecided, since the lowest states are too close to rank with confidence."]}, "run_times": {"relaxation_and_ground_state": ["r²SCAN+rVV10 single point, 14 runs: from 15 s (15 atoms, 169 k-points, light settings) to 4.8 min (30 atoms, 72 k-points, spin-polarised, light settings) on 4 vCPUs, summing to 19 min.", "r²SCAN+rVV10 single point, 12 runs (spin-polarised, light settings): from 11 s (15 atoms, 169 k-points) to 28 min (60 atoms, 400 k-points) on 16 vCPUs, summing to 51 min.", "r²SCAN+rVV10 single point, 10 runs (spin-polarised, light settings): from 5 s (30 atoms, 50 k-points) to 28 s (60 atoms, 400 k-points) on one H100 GPU, summing to 88 s.", "r²SCAN+rVV10 relaxation, 3 runs (15 atoms, spin-polarised): from 48 s (64 k-points, 6 steps) to 7.2 min (121 k-points, 8 steps) on 4 vCPUs, summing to 9.9 min.", "r²SCAN+rVV10 relaxation, 5 runs (spin-polarised): from 15 s (15 atoms, 64 k-points, 2 steps) to 5.1 min (30 atoms, 225 k-points, 5 steps) on 16 vCPUs, summing to 9.8 min.", "r²SCAN+rVV10 relaxation, 3 runs (spin-polarised): from 11 s (15 atoms, 144 k-points, 8 steps) to 17 s (30 atoms, 121 k-points, 7 steps) on one H100 GPU, summing to 42 s.", "r²SCAN+rVV10 single point (30 atoms, 169 k-points, spin-polarised, light settings): 27 min on 4 vCPUs (AMD EPYC).", "r²SCAN+rVV10 single point with band energies (15 atoms, 315 k-points, bands at 214 k-points, spin-polarised): 4.3 min on 16 vCPUs (Intel Xeon 6975P-C).", "r²SCAN+rVV10 single point with density of states (15 atoms, 75 k-points, 600-point k-mesh for the density of states, spin-polarised): 84 s on 16 vCPUs (Intel Xeon 6975P-C).", "r²SCAN+rVV10+SOC single point with density of states (15 atoms, 75 k-points, 600-point k-mesh for the density of states): 3.9 min on 16 vCPUs (AMD EPYC).", "Together these used 23 vCPU-hours and 2.2 min of an H100."]}}